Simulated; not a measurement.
{"formula": "CaZrSi2O7", "space_group": "C2", "property": "point defect", "of": {"defect": "O vacancy", "site": ["O", "2b", 0, 0.2338, 0.5]}, "method": {"name": "DD-RSH-CAM supercell at one k-point, with the atoms held where r²SCAN left them after a search in PBEsol, and corrected for its size", "program": "VASP 6.6.1, with our DFT code for the band gap and the permittivities, and pydefect 0.10.1 for the correction", "known_error": "Seven anion vacancies' levels were 0.2 eV from measured ones on average."}, "notes": ["VASP then ran DD-RSH-CAM on four of the defect's structures and on the perfect cell, with the atoms held. Those are the states that were stable in r²SCAN or might become so, and the hybrid hasn't tested any other charge. The valence-band top is the perfect cell's highest level, moved by r²SCAN's step from its k-point to the true top, and the gap of 8.7 eV is DD-RSH-CAM's by our DFT code. DD-RSH-CAM's share of exact exchange falls from 100% at short range to 32% at long range, which is the inverse of the crystal's electronic permittivity, and is half way between at 0.3 Å. Where a band edge is made of d levels whose shell isn't full, DD-RSH-CAM's gap can be far too wide: by 1 to 3 eV in the monoxides from MnO to NiO (Liu et al., 2020, J. Phys.: Condens. Matter 32, 015502). In our tests it is 0.7 eV too wide in TiO₂, whose shell is empty, and in LiCoO₂, whose cobalt has no moment, it is 6.5 eV where HSE06 gives 4.2.", "Only the nearest neighbours are listed, so longer bonds may be left out.", "The remaining notes are on the crystal's structure and ground state.", "The gap in r²SCAN is typically 20 to 30% too narrow, by our tests."], "caution": "Some of these results are doubtful; see the notes after them.", "values": {"host_band_gap_eV": 8.69, "stable_charges": [2, 0], "further_charges_may_be_stable": true, "transition_levels": [{"charges": "+2/0", "above_valence_band_eV": 5.65, "below_conduction_band_eV": 3.03}]}, "structure": {"cell": {"a": 6.855, "b": 8.675, "c": 4.69, "beta": 101.52}, "sites": [["Ca", "2a", 0, 0, 0], ["Zr", "2a", 0, 0.6084, 0], ["Si", "4c", 0.2132, 0.2858, 0.4186], ["O", "2b", 0, 0.2338, 0.5], ["O", "4c", 0.1247, 0.7929, 0.2802], ["O", "4c", 0.1909, 0.4469, 0.2366], ["O", "4c", 0.235, 0.6464, 0.7872]], "relaxed_in": "r²SCAN", "starting_structure": "a measured one from the Crystallography Open Database"}, "ground_state": {"method": "r²SCAN", "program": "our DFT code", "energy_above_hull_meV_per_atom": 9, "magnetic_order": "none"}, "notes_on_the_results": {"notes": ["Charges from +2 to 0 were calculated, in a supercell of 88 atoms whose images lie 10.5 Å apart. There, at one mean-value k-point, away from Γ, VASP relaxed ten defect structures with PBEsol, and then, with r²SCAN, the best at each charge that the defect held. A relaxation stops, often at its first step in the second functional, once it is predicted to gain under 4 meV more in the first or 8 meV in the second, and that gain is counted. One that runs out of steps may have up to 50 meV left. The size correction (after Kumagai and Oba) uses a static permittivity of 8.8 to 15.3 by axis. Of three sites it is on the one that is lowest at a charge of +2, by 0.68 and 2.25 eV in PBEsol. Its other charges were started only there, and on another site its levels may differ. Of the four sites that O has, only three were calculated.", "As the Fermi level rises through the gap, the defect's charge goes from +2 to 0. (+2/0) lies 5.65 eV above the valence-band top and 3.03 eV below the conduction-band bottom. It takes more than one electron at once (negative U), and there the charge +1 lies 1.26 eV higher. No negative state was found to be stable in the gap.", "Counting from the valence-band top, the study from r²SCAN's energies, in HSE06's gap of 6.6 eV, has (+2/0) at 3.98 eV. That puts (+2/0) 2.61 eV below HSE06's conduction-band bottom.", "At a charge of +2, one Si atom nearby moves 1.0 Å away from the site, and then has 4 O at 1.59 to 1.77 Å, while one other Si atom moves 1.0 Å away from the site. At a charge of 0, its 2 nearest Si (at first 1.65 Å away) move about 0.3 Å inwards.", "No run was made at a negative charge, since the search stops where PBEsol shows no level of the defect's own for more electrons, so such a state isn't ruled out."]}, "run_times": {"this_property": ["Our DFT code, r²SCAN DFPT permittivity and Born charges with their ground state (11 atoms, 75 k-points, further k-points of its own for the field's response): 7 s on 16 vCPUs (AMD EPYC).", "Our DFT code, RPA@r²SCAN dielectric matrix at one q-point with its ground state (11 atoms, 5 k-points, 1,227 empty bands, 150 eV screening cutoff): 23 s on 16 vCPUs (AMD EPYC).", "Our DFT code, DD-RSH-CAM single point (11 atoms, 36 k-points): 32 s on 16 vCPUs (AMD EPYC).", "Our DFT code, DD-RSH-CAM's screened stand-in single point with band energies (11 atoms, 36 k-points, bands at 3 k-points): 35 s on 16 vCPUs (AMD EPYC).", "Our DFT code, r²SCAN single point (11 atoms, 75 k-points): 9 s on 4 vCPUs (AMD EPYC).", "Our DFT code, HSE06 single point with band energies (11 atoms, 36 k-points, bands at 3 k-points): 34 s on 16 vCPUs (AMD EPYC).", "Our DFT code, r²SCAN single point with band energies (11 atoms, 144 k-points, bands at 4 k-points): 11 s on 4 vCPUs (AMD EPYC).", "Our DFT code, r²SCAN DFPT Γ-point phonons, permittivity and Born charges with their ground state (11 atoms, 75 k-points, further k-points of its own for the field's response): 24 s on 16 vCPUs (AMD EPYC).", "pydefect, finite-size charge corrections, 18 runs: 2 to 6 s each on 4 vCPUs, summing to 54 s.", "Its runs, timed or not, include those on the perfect crystal, and the semilocal search for the defect's structures."]}}